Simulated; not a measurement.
{"formula": "LiCaN", "space_group": "Pnma", "property": "Seebeck coefficient against doping and temperature", "of": {"carriers": "electrons"}, "method": {"name": "Boltzmann equation at a constant relaxation time, on r²SCAN's bands with spin–orbit coupling", "program": "The DFT code and BoltzTraP2 26.3.1", "known_error": "In our only tests with gaps over 1 eV in r²SCAN, on three oxides and TiCoSb, whose gaps reach 2.2 eV, it fell short of all 14 measured coefficients, typically by a third. Our checks add no k-points between the lines that a note describes, so a value can occasionally be off by several times what they show, above all where many bands cross near an edge, as in a supercell."}, "notes": ["Each mass is that of one parabolic band with as many electrons and the same conductivity or Seebeck coefficient.", "The values without an axis are for grains of all orientations side by side.", "While one sign of carrier conducts, the coefficient depends on how the relaxation time changes with energy, and not on its length. The second set of values has scattering in proportion to the density of states, which in doped crystals missed measurements by more, nearly always falling short, and sometimes had the wrong sign.", "Doping only moves the Fermi level in the static crystal's bands, which is crude at 10²¹ per cm³. Phonon drag and polarons are left out, and whether the crystal can be so doped or so heated isn't calculated.", "The remaining notes are on the crystal's structure and ground state.", "The gap in r²SCAN is typically 20 to 30% too narrow, by our tests."], "caution": "Some of these results are doubtful; see the notes after them.", "structure": {"cell": {"a": 8.453, "b": 3.643, "c": 5.507}, "sites": [["Li", "4c", 0.047, 0.25, 0.074], ["Ca", "4c", 0.156, 0.25, 0.5255], ["N", "4c", 0.4075, 0.25, 0.7393]], "relaxed_in": "r²SCAN", "starting_structure": "a calculated one from the Materials Project"}, "values": {"net_doping_per_cm3": [1e+18, 1e+19, 1e+20, 1e+21], "seebeck_coefficient_microvolt_per_K": {"300 K": [-348, -164, -47, null], "600 K": [-440, -247, -90, null], "900 K": [-495, -300, -130, null]}, "seebeck_coefficient_with_scattering_by_density_of_states_microvolt_per_K": {"300 K": [-302, -125, -25, null], "600 K": [-389, -198, -52, null], "900 K": [-440, -246, -79, null]}, "seebeck_coefficient_by_axis_microvolt_per_K": {"a": {"300 K": [-349, -165, -47, null], "600 K": [-440, -248, -91, null], "900 K": [-496, -301, -130, null]}, "b": {"300 K": [-348, -164, -46, null], "600 K": [-439, -246, -90, null], "900 K": [-495, -300, -130, null]}, "c": {"300 K": [-348, -164, -46, null], "600 K": [-439, -246, -89, null], "900 K": [-494, -299, -130, null]}}, "conductivity_over_relaxation_time_1e18_per_ohm_m_s": {"300 K": [0.085, 0.83, 7.5, null], "600 K": [0.081, 0.8, 7.3, null], "900 K": [0.076, 0.76, 6.9, null]}, "conductivity_over_relaxation_time_by_axis_1e18_per_ohm_m_s": {"a": {"300 K": [0.094, 0.93, 8.4, null], "600 K": [0.09, 0.89, 8.2, null], "900 K": [0.085, 0.85, 7.8, null]}, "b": {"300 K": [0.077, 0.76, 6.7, null], "600 K": [0.073, 0.72, 6.6, null], "900 K": [0.069, 0.68, 6.2, null]}, "c": {"300 K": [0.084, 0.82, 7.3, null], "600 K": [0.079, 0.78, 7.1, null], "900 K": [0.075, 0.74, 6.7, null]}}, "fermi_level_above_the_conduction_band_bottom_eV": {"300 K": [-0.04, 0.04, 0.22, null], "600 K": [-0.13, 0.0, 0.21, null], "900 K": [-0.25, -0.06, 0.19, null]}, "conductivity_mass_in_electron_masses": {"300 K": [0.33, 0.34, 0.38, null], "600 K": [0.35, 0.35, 0.39, null], "900 K": [0.37, 0.37, 0.41, null]}, "seebeck_mass_in_electron_masses": {"300 K": [0.32, 0.32, 0.34, null], "600 K": [0.33, 0.33, 0.34, null], "900 K": [0.34, 0.34, 0.36, null]}, "highest_power_factor_over_relaxation_time_1e10_W_per_m_K2_s": {"300 K": 2.3, "600 K": 6.4, "900 K": 14}, "doping_at_that_power_factor_per_cm3": {"300 K": 2e+19, "600 K": 4e+19, "900 K": 5e+20}, "seebeck_coefficient_at_that_power_factor_microvolt_per_K": {"300 K": -131, "600 K": -136, "900 K": -76}, "with_a_coefficient_of_at_least_100_microvolt_per_K": {"highest_power_factor_over_relaxation_time_1e10_W_per_m_K2_s": {"900 K": 12}, "doping_at_that_power_factor_per_cm3": {"900 K": 1e+20}, "seebeck_coefficient_at_that_power_factor_microvolt_per_K": {"900 K": -128}}, "gap_of_these_bands_eV": 1.91}, "ground_state": {"method": "r²SCAN", "program": "dft", "energy_above_hull_meV_per_atom": 0, "magnetic_order": "none"}, "notes_on_the_results": {"notes": ["The bands have a gap of 1.91 eV, against a gap of 1.91 eV without spin–orbit coupling.", "Within 0.3 eV of their bottom, the conduction bands have minima at Γ (one valley).", "The sums count the calculated bands' states within 1.2 eV of the band edges, with BoltzTraP2's limit on the Fermi function's argument (fd._FD_XMAX) set to 60. For the second set, our script finds the mean squared velocity at each energy in bins of 0.005 meV, on up to eight randomly shifted k-meshes.", "BoltzTraP2 interpolated the bands from 512 k-points that symmetry leaves distinct, and misses further points near the edges by about 2 meV. The crystal's lattice planes lie up to 8.5 Å apart, so each k-point near a band edge was put on a line of 12 across the zone, at right angles to those planes. As a check, the sums were repeated with lines of half as many, and with a Fourier series that is smoother from one line to the next, each time with other random shifts. That changes the given tables of Seebeck coefficients and conductivities by 4% or less, with a coefficient's size taken as at least 86 μV/K and at most 500.", "A null Seebeck coefficient at one doping is where the Fermi level would lie over 0.5 eV beyond the gap, which wasn't calculated.", "The highest power factor is sought among the dopings of 10¹⁷ to 10²¹ per cm³ that give the coefficient the carriers' own sign, and leave the Fermi level within 0.5 eV of the gap. At 900 K it is still rising at one of those limits. At 900 K its coefficient is under 100 μV/K in size, so the carriers' own conduction of heat would leave a poor thermoelectric."]}, "run_times": {"this_property": ["r²SCAN+SOC single point with band energies, 3 runs (12 atoms, 48 k-points): from 8 s (bands at 25 k-points) to 17 s (bands at 94 k-points) on 16 vCPUs (Intel Xeon), summing to 37 s.", "r²SCAN+SOC single point with band energies, 2 runs (12 atoms, 48 k-points): 72 s (bands at 186 k-points) and 3.8 min (bands at 187 k-points) on 4 vCPUs (Intel Xeon).", "BoltzTraP2, band interpolation and Boltzmann transport, 3 runs (12 atoms, 14 bands): from 21 s to 23 s (both of those: 512 irreducible k-points) on 4 vCPUs (AMD EPYC), summing to 66 s.", "BoltzTraP2, band interpolation and search for valleys (12 atoms, 14 bands, 145 irreducible k-points): 3 s on 4 vCPUs (AMD EPYC).", "Together these used 35 vCPU-minutes."]}}